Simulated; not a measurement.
{"formula": "MgAgAu4Al2", "space_group": "R-3m", "property": "plasma frequency and Fermi velocity", "method": {"name": "r²SCAN", "program": "The DFT code and BoltzTraP2 26.3.1", "known_error": "In our tests on 28 metals, its plasma frequencies missed the measured ones by 13% in the median and were mostly too high, most of all in the magnets Fe and FeSn, at 1.7 and 2.6 times the measured."}, "notes": ["BoltzTraP2 interpolated the bands from 169 irreducible k-points. The sums over the Fermi surface are at 300 K, without spin–orbit coupling. The plasma frequency is Drude's, unscreened. All electrons are taken to have one mean free path λ, which isn't calculated. Correlations that make electrons heavier are left out."], "structure": {"cell": {"a": 4.543, "c": 22.362}, "sites": [["Mg", "3a", 0, 0, 0], ["Ag", "3b", 0, 0, 0.5], ["Au", "6c", 0, 0, 0.121], ["Au", "6c", 0, 0, 0.3712], ["Al", "6c", 0, 0, 0.248]], "relaxed_in": "r²SCAN", "starting_structure": "a calculated one from the Alexandria database"}, "values": {"plasma_frequency_eV": 8.06, "rms_fermi_velocity_1e5_m_per_s": 13.0, "resistivity_times_mean_free_path_1e-16_ohm_m2": 10.1, "lowest_plasma_frequency_eV": 7.82, "highest_plasma_frequency_eV": 8.17, "resistivity_times_mean_free_path_along_best_axis_1e-16_ohm_m2": 9.79, "resistivity_times_mean_free_path_along_worst_axis_1e-16_ohm_m2": 10.7}, "ground_state": {"method": "r²SCAN", "program": "dft", "energy_above_hull_meV_per_atom": 49, "magnetic_order": "none"}, "notes_on_the_results": {"notes": ["The plasma frequency is 8.17 eV in the ab plane and 7.82 along c, with a root mean square of 8.06. On their own k-mesh, these sums have 0.24 states per eV and atom at the Fermi level.", "The resistivity times λ is 9.79 × 10⁻¹⁶ Ω m² in the ab plane and 10.7 along c, with a harmonic mean of 10.1."]}, "run_times": {"this_property": ["r²SCAN single point with band energies (8 atoms, 392 k-points, bands at 58 k-points): 16 s on 4 vCPUs (AMD EPYC).", "r²SCAN single point with band energies, 2 runs (8 atoms, 392 k-points): 9 s (bands at 169 k-points) and 10 s (bands at 320 k-points) on 16 vCPUs (AMD EPYC).", "BoltzTraP2, band interpolation and Boltzmann transport, 2 runs (8 atoms, 5 bands): 12 s (169 irreducible k-points) and 14 s (58 irreducible k-points) on 4 vCPUs (Intel Xeon).", "Together these used 7.9 vCPU-minutes."]}}